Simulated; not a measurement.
{"formula": "CaLaRu2Si4", "space_group": "Pm", "property": "Bader charges", "method": {"name": "r²SCAN, with Bader's analysis of the density", "program": "our DFT code", "known_error": "In our tests on over 100 crystals, our DFT code's and VASP's mean charges of an element differed by 0.01 e in the median, and by about 0.3 e at most, in perchlorates, where our DFT code's match a calculation with all the electrons."}, "notes": ["Sites are numbered by element in the order of the structure's list, and are given only where an element's atoms differ by 0.05 e or more.", "A Bader charge is not an oxidation state: in a salt it's usually smaller, and in an alloy it also counts how the atoms share the space.", "Our own script averages the atoms' charges, and gives any maximum of the density on a bond between two like atoms of a non-metal or metalloid to those atoms.", "Electrons between the atoms, as in an electride, count as an atom's unless the density has a maximum there."], "values": {"mean_charges_e": {"Ca": 1.38, "La": 1.46, "Ru": -1.23, "Si": -0.1}, "charges_of_unlike_sites_e": {"Ru1": -1.19, "Ru2": -1.27, "Si1": 0.48, "Si2": -0.7, "Si3": -0.62, "Si4": 0.46}, "mean_basin_volumes_Å3": {"Ca": 13.5, "La": 21.3, "Ru": 21.1, "Si": 18.0}}, "structure": {"cell": {"a": 4.532, "b": 4.041, "c": 8.321, "beta": 102.53}, "sites": [["Ca", "1a", 0, 0, 0], ["La", "1b", 0.1692, 0.5, 0.3981], ["Ru", "1a", 0.7042, 0, 0.5903], ["Ru", "1b", 0.4647, 0.5, 0.8148], ["Si", "1a", 0.253, 0, 0.6974], ["Si", "1a", 0.6202, 0, 0.2908], ["Si", "1b", 0.5507, 0.5, 0.1084], ["Si", "1b", 0.9153, 0.5, 0.7118]], "relaxed_in": "r²SCAN", "starting_structure": "a calculated one from the Open Quantum Materials Database"}, "ground_state": {"method": "r²SCAN", "program": "our DFT code", "energy_above_hull_meV_per_atom": 4, "magnetic_order": "none"}, "run_times": {"this_property": ["Our DFT code, r²SCAN single point with Bader charges (8 atoms, 600 k-points): 16 s on 16 vCPUs (AMD EPYC)."]}}